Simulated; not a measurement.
{"property": "capture of carriers at a defect's level", "host": "silicon", "formula": "Si", "space_group": "Fd-3m", "defect": "Sc on a site of Si", "symbol": "Sc_Si", "level": "(0/-1)", "series": ["Capture at the levels of Sc_Si in silicon", "Capture at the (0/-1) level of Sc_Si in silicon, alone and with a neighbouring defect", "Capture at the (0/-1) level of defects on a site of Si in silicon", "Capture at the (0/-1) level of Sc on a group-IV site, in several hosts"], "method": "Every value is calculated by DFT, and not measured, in our plane-wave PAW DFT code. Each is under its method's name: the screened hybrid HSE06; DD-r²SCAN, which is r²SCAN with a share of 1/ε∞ = 0.089 of unscreened exact exchange; the middle-range hybrid HISS; or plain r²SCAN, whose gap is too narrow. The cell has 216 sites, on r²SCAN's lattice, with a shifted 2×2×2 k-mesh and smooth cutoffs centred on 300 eV (HSE06 and HISS) and 330 eV (DD-r²SCAN and r²SCAN). Each charge's start came from a search of many sites, shapes and spins in r²SCAN and HSE06. HSE06 relaxed those starts. To find two states that a downhill path joins, one charge's structure is then given the other charge and relaxed. Each method relaxed both states at those spins, and followed each along the line through the minima, with closed shells kept unpolarised. Lower electronic states were searched for at both minima's structures, and not at the other points. The points take a looser SCF tolerance than the default, which moved a test's energy by under 0.2 meV. Where the carrier leaves its orbital on the defect, the difference of the two curves is extended as a straight line. Levels have Kumagai and Oba's correction (Phys. Rev. B 89, 195205), and count from that method's own band edges. Cross-sections follow Alkauskas, Yan and Van de Walle (Phys. Rev. B 90, 075202), on each method's anharmonic curves. All take HSE06's electron–phonon coupling with the bands within 26 meV of the edge, uncorrected for the cell's charge, and a point charge's Sommerfeld factor at HSE06's harmonic mean mass. That analysis is by our own code. There is no spin–orbit coupling, dispersion term, vibrational entropy or narrowing of the gap by vibrations.", "lab_check": {"result": "This kind missed most of the marks that were set before it was compared with measurements. Only its levels passed. The figures are HSE06's, mostly for Si, Ge and GaN, and no gate oxide or silicon nitride was checked.", "levels": "Passed in HSE06 and DD-r²SCAN, and missed in the other two. 55 of 57 were found, and missed by 0.13 eV on average (10% of the gap), and by up to 0.67. DD-r²SCAN's missed by 0.13, HISS's by 0.18 and r²SCAN's by 0.28. Differences within a host missed by 0.14 eV, which is 90% of their mean size, though those over 0.2 eV had the right sign in 93% of pairs. The only three in oxides (Ga₂O₃ and ZnO) were all about 0.4 eV too shallow (34 to 71% of their depth). HSE06's gaps of GaN and AlN are 8% too narrow, and the other hybrids' 5 to 16% too wide. Oxides' gaps may be further off.", "relaxation_energies": "Missed. 20 were too large by 0.17 eV on average (53% of the measured mean), as an offset and not a factor, and the other hybrids' were larger still. In GaN about 0.07 eV of that comes from how the measured ones are defined. Changes within a host were good to 28%, and those over 0.1 eV had the right sign in 96% of pairs. Ten phonon energies were 37% too low, largely as they leave out the ions beyond the cell.", "light": "Missed. All 16 energies were too low, by 0.45 eV on average (17%; DD-r²SCAN's missed by 12% and HISS's by 11%) and by up to 1.3 in ZnO, though changes over 0.2 eV within a host all had the right sign. Ten widths in GaN were within 11% on average, but their order was unreliable.", "cross_sections": "Missed badly. 30 of 44 got a value. The 16 that release under three times their relaxation energy were off by a median factor of 10, and by up to 10⁵. The other 14 were off by a median factor of about 6,000, and by up to 10¹⁰ or more, nearly all too low, as were all 7 at attractive centres.", "barriers": "Missed. The cross-sections' own had a value for only 11, which missed by 0.02 eV on average, or as much as their size. Of the 16 classical barriers on the curves, 8 were under 0.1 eV, and the rest were 0.12 to 2.3 eV. So a high barrier or a small cross-section here doesn't show that the real capture is slow."}, "known_error": "A random sample, of 69 levels of 25 defects, was repeated in HSE06 in a cell about twice as large, at one k-point. In gaps over 2 eV the levels moved by 0.3% of the gap on average, the relaxation energies by 1.5% of their mean and the barriers by 5% of theirs. In narrower gaps those were 1.3%, 7% and 27%, the last mostly in a few cases. Cross-sections typically moved under twofold, but at worst by over 10⁵ (in Ge). By the later, fuller set of those repeats, about one in nine distances between the minima, and one in seven Huang–Rhys factors, moved by 10% or more. Searching 26 crossings in all coordinates changed their barriers by about 20% of their mean, and lowered 5 by over 0.1 eV. In a small cell, VASP's HSE06 repeated 172 sums of the two relaxation energies to 0.3% of their mean in the wider gaps, and to 0.5% in the narrower. In one more it ended in another electronic state, and was 55% higher. A barrier that rests on an extended curve is rough. Searching 47 defects again, with three times the random moves, found a state that was over 0.1 eV lower at 5 of their 154 stable charges (3%), all in oxides.", "definitions": "Q is the mass-weighted distance along the straight line from the higher charge's minimum (x = 0) to the lower's (x = 1). A charge's relaxation energy is its energy at the other's structure above its own minimum. Its phonon energy is from the cell's curvature along Q about that minimum, and its Huang–Rhys factor counts the phonons in its relaxation. A barrier on the curves is the least classical energy at which the two states meet, with the carrier at its band's edge. Tunnelling or a crossing off the line can make a real activation energy far lower, and a repulsive centre's field adds to it. Marcus's is (released − λ)²/4λ, for the mean relaxation energy λ, where the two are within twofold. A capture is inverted if it releases more than the final charge's relaxation energy. Light's energies are vertical ones, between the level and that band's edge. They're given where they lie in the gap and both charges keep the carrier on the defect, and don't show that it glows. A width is at half height, for a Gaussian. It takes one vibration along the line for all those in the cell, and so is narrower than they would give wherever soft and stiff ones both take part. A cross-section is for direct capture by many phonons alone, into one final structure, and is the coefficient over √(3kT/m), with the density-of-states mass. It leaves out capture through excited or hydrogen-like states, other vibrations, Auger capture and light, so a real one can be far larger. The carrier is taken to be in its band, though many oxides trap holes by themselves. A host's atom between the sites, with an empty site beside it, has sometimes just swung aside by about 1 Å, with its bonds whole. A small v is a vacancy.", "notes_with_values_in_HSE06_unless_they_name_another_method": ["Some of these results are doubtful; see the notes after them."], "band_gap_eV": {"HSE06": 1.14, "DD-r²SCAN": 1.15, "HISS": 1.42, "r²SCAN": 0.77}, "level_above_valence_band_eV": {"HSE06": 0.36, "DD-r²SCAN": 0.36, "HISS": 0.48, "r²SCAN": 0.19}, "distance_between_the_minima_u½Å": {"HSE06": 3.7, "DD-r²SCAN": 3.39, "HISS": 3.0, "r²SCAN": 3.39}, "longest_move_of_an_atom_Å": {"HSE06": 0.43, "DD-r²SCAN": 0.4, "HISS": 0.36, "r²SCAN": 0.4}, "states": [{"charge": 0, "net_spin_μB": 1, "structure_in_HSE06": "One Sc lies 0.36 Å from a 4-fold site of Si, with 4 Si at 2.62 to 2.67 Å.", "relaxation_is_a_rough_one_from_an_extended_curve_in": "HSE06, DD-r²SCAN and r²SCAN", "relaxation_energy_eV": {"HSE06": 0.25, "DD-r²SCAN": 0.23, "HISS": 0.26, "r²SCAN": 0.18}, "phonon_energy_meV": {"HSE06": 11, "DD-r²SCAN": 13, "HISS": 15, "r²SCAN": 12}, "Huang_Rhys_factor": {"HSE06": 21.0, "DD-r²SCAN": 18.0, "HISS": 18.0, "r²SCAN": 16.0}}, {"charge": -1, "net_spin_μB": 0, "structure_in_HSE06": "One Sc lies on a 4-fold site of Si, with 4 Si at 2.60 Å.", "relaxation_energy_eV": {"HSE06": 0.21, "DD-r²SCAN": 0.21, "HISS": 0.23, "r²SCAN": 0.18}, "phonon_energy_meV": {"HSE06": 14, "DD-r²SCAN": 15, "HISS": 17, "r²SCAN": 14}, "Huang_Rhys_factor": {"HSE06": 15.0, "DD-r²SCAN": 14.0, "HISS": 14.0, "r²SCAN": 13.0}}], "electron_capture": {"reaction": "Sc_Si(0) + e⁻ → Sc_Si(-1)", "centre": "neutral", "energy_released_eV": {"HSE06": 0.78, "DD-r²SCAN": 0.79, "HISS": 0.94, "r²SCAN": 0.58}, "barrier_on_the_curves_eV": {"HSE06": "not found, as the level stops moving", "DD-r²SCAN": "not found, as the level stops moving", "HISS": "not found, as the level stops moving", "r²SCAN": "not found, as the level stops moving"}, "Marcus's_barrier_eV": {"HSE06": 0.33, "DD-r²SCAN": 0.37, "HISS": 0.48, "r²SCAN": 0.22}, "emitted_light_eV": {"HSE06": 0.56, "DD-r²SCAN": 0.58, "HISS": 0.7, "r²SCAN": 0.4}, "its_width_at_0_K_eV": {"HSE06": 0.08, "DD-r²SCAN": 0.09, "HISS": 0.11, "r²SCAN": 0.08}, "absorbed_light_that_frees_the_carrier_eV": {"HISS": 1.2}, "no_cross_section": "The curves give none."}, "hole_capture": {"reaction": "Sc_Si(-1) + h⁺ → Sc_Si(0)", "centre": "attractive", "energy_released_eV": {"HSE06": 0.36, "DD-r²SCAN": 0.36, "HISS": 0.48, "r²SCAN": 0.19}, "barrier_rests_on_an_extended_curve_in": "HSE06, DD-r²SCAN, HISS and r²SCAN", "barrier_on_the_curves_eV": {"HSE06": 0.02, "DD-r²SCAN": 0.03, "HISS": 0.06, "r²SCAN": 0.0}, "Marcus's_barrier_eV": {"HSE06": 0.02, "DD-r²SCAN": 0.02, "HISS": 0.05, "r²SCAN": 0.0}, "emitted_light_eV": {"HISS": 0.22}, "its_width_at_0_K_eV": {"HISS": 0.14}, "absorbed_light_that_frees_the_carrier_eV": {"HSE06": 0.57, "DD-r²SCAN": 0.57, "HISS": 0.72, "r²SCAN": 0.37}, "doubts_on_the_cross_section": "A value over 7.5e-14 cm² passes what s-wave scattering allows at 300 K, so it only shows that the capture is very fast.", "direct_multiphonon_cross_section_at_300_K_cm²": {"HSE06": 1.2e-13, "DD-r²SCAN": 8.4e-14, "HISS": 2.2e-14, "r²SCAN": 1.7e-13}, "its_range_among_the_hybrids_in_decades": 0.7, "in_HSE06": {"coupling_eV_per_u½Å": 0.013, "coupling_taken_at": "Sc_Si(0)", "Sommerfeld_factor_at_300_K": 6.9, "coefficient_at_300_K_cm³_per_s": 1.8e-06, "cross_section_cm²": {"150 K": 1.8e-13, "450 K": 8.2e-14}, "its_activation_energy_near_300_K_eV": -0.02}}, "agreement_between_methods": {"the_level_lies": {"in the gap's lower half": "HSE06, DD-r²SCAN, HISS and r²SCAN"}, "the_electron's_capture_is": {"inverted": "HSE06, DD-r²SCAN, HISS and r²SCAN"}, "the_hole's_capture_is": {"inverted": "HSE06, DD-r²SCAN, HISS and r²SCAN"}, "range_of_λ_among_the_hybrids_as_percent_of_its_mean": 13}, "atoms_in_HSE06": {"orbital_that_takes_the_carrier": "By Löwdin's projections at x = 0.5 and one k-point, which can make like atoms differ, it has 37% on Si4 (mostly p) and 15% on Sc1 (mostly d), and 11% on the half of the atoms that is furthest from the defect.", "bonds_and_near_distances_that_change_most_Å_from_0_to_-1": ["Si4–Sc1 2.671 → 2.596", "Si10–Si7 2.364 → 2.338", "Si5–Si8 2.363 → 2.338", "Si9–Si6 2.363 → 2.338", "Si3–Sc1 2.617 → 2.596", "Si1–Sc1 2.616 → 2.595"], "columns": "atom | place at x = 0, in Å from the defect's middle | move to x = 1, in Å | moments at x = 0 and 1, in μB", "nearest_atoms": ["Sc1 | 0.00 0.00 0.00 | 0.21 -0.21 -0.21 | 0.19 0.00", "Si1 | 1.64 -1.64 1.21 | 0.07 -0.07 0.08 | 0.01 0.00", "Si2 | -1.21 -1.64 -1.64 | -0.08 -0.07 -0.07 | 0.01 0.00", "Si3 | 1.64 1.21 -1.64 | 0.07 0.08 -0.07 | 0.01 0.00", "Si4 | -1.54 1.54 1.54 | 0.25 -0.25 -0.25 | 0.34 0.00", "Si5 | 0.27 2.57 2.57 | -0.07 -0.02 -0.02 | 0.03 0.00", "Si6 | -2.57 2.57 -0.27 | 0.02 -0.02 0.07 | 0.03 0.00", "Si7 | -2.57 -0.27 2.57 | 0.02 0.07 -0.02 | 0.03 0.00", "Si8 | -1.15 3.91 3.91 | 0.00 0.00 0.00 | 0.04 0.00", "Si9 | -3.91 3.91 1.15 | 0.00 0.00 0.00 | 0.04 0.00", "Si10 | -3.91 1.15 3.91 | 0.01 0.00 -0.01 | 0.04 0.00"]}, "curves_in_HSE06": {"columns": "x | Q in u½Å | the cell's energy in eV above its own minimum, of Sc_Si(0) | of Sc_Si(-1). Brackets mark a point that the curve leaves out, as one charge's electrons are changing their state there or before it, and a dash one that wasn't obtained.", "points": ["-2.71 | -10.02 | 2.333 | –", "-2.07 | -7.67 | 1.348 | (1.202)", "-1.38 | -5.11 | 0.480 | (0.607)", "-0.69 | -2.56 | 0.099 | 0.393", "0.00 | 0.00 | 0.000 | 0.214", "0.25 | 0.92 | 0.014 | 0.139", "0.50 | 1.85 | 0.060 | 0.070", "0.75 | 2.77 | 0.136 | 0.019", "1.00 | 3.70 | (0.230) | 0.000", "1.69 | 6.24 | (0.335) | 0.195", "2.18 | 8.06 | – | 0.625", "2.71 | 10.03 | – | 1.401", "3.29 | 12.18 | – | 2.570"]}, "host_crystal": {"primitive_cell_Å": ["0.0000 2.7221 -2.7221", "-2.7221 -2.7221 0.0000", "0.0000 2.7221 2.7221"], "supercell_matrix": [[-3, -6, -3], [-3, 0, 3], [-3, 0, -3]], "nearest_image_Å": 16.3, "means_over_directions_in_HSE06": {"optical_permittivity": 11.22, "static_permittivity": 11.2}, "masses_of_one_band_and_valley_in_HSE06": {"electron": {"density_of_states": 0.32, "harmonic_mean": 0.26}, "hole": {"density_of_states": 0.57, "harmonic_mean": 0.22}}}, "notes_on_the_results": {"notes_with_values_in_HSE06_unless_they_name_another_method": ["In HSE06, DD-r²SCAN, HISS and r²SCAN the level stops moving along the line before it reaches the conduction band. An excited state, which an extended curve may follow, or other motions could still take it there, so this doesn't show that electrons are captured slowly.", "In r²SCAN the curves leave out one or more points at or between the minima, from where the energy or slope breaks from their trend, so barriers beyond that are less sure."]}, "run_times": ["HSE06 relaxation and search for lower electronic states in our DFT code, 3 runs (216 atoms): 28 to 35 s each on one H200.", "HSE06 in our DFT code: both charges' relaxations, the points of both curves, and the searches for lower electronic states (216 atoms): 304 s on one H200.", "HSE06 relaxation of the perfect supercell, and band edges in the primitive cell, in our DFT code (216 atoms): 23 s on one H200.", "HSE06 electron–phonon couplings with the band edges in our DFT code (216 atoms): 140 s on one H200.", "DD-r²SCAN in our DFT code: both charges' relaxations, the points of both curves, and the searches for lower electronic states (216 atoms): 436 s on one H200.", "DD-r²SCAN relaxation of the perfect supercell, and band edges in the primitive cell, in our DFT code (216 atoms): 18 s on one H200.", "HISS in our DFT code: both charges' relaxations, the points of both curves, and the searches for lower electronic states (216 atoms): 290 s on one H200.", "HISS relaxation of the perfect supercell, and band edges in the primitive cell, in our DFT code (216 atoms): 29 s on one H100.", "r²SCAN in our DFT code: both charges' relaxations, the points of both curves, and the searches for lower electronic states (216 atoms): 2,690 s on 32 vCPUs (Intel Xeon).", "r²SCAN relaxation of the perfect supercell, and band edges in the primitive cell, in our DFT code (216 atoms): 31 s on 32 vCPUs (AMD EPYC)."]}